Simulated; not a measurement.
{"formula": "Cs2Ag2USe4", "space_group": "C2/m", "property": "Bader charges", "method": {"name": "r²SCAN+rVV10, with Bader's analysis of the density", "program": "our DFT code", "known_error": "In our tests on over 100 crystals, our DFT code's and VASP's mean charges of an element differed by 0.01 e in the median, and by about 0.3 e at most, in perchlorates, where our DFT code's match a calculation with all the electrons."}, "notes": ["Sites are numbered by element in the order of the structure's list, and are given only where an element's atoms differ by 0.05 e or more.", "A Bader charge is not an oxidation state: in a salt it's usually smaller, and in an alloy it also counts how the atoms share the space.", "Our own script averages the atoms' charges, and gives any maximum of the density on a bond between two like atoms of a non-metal or metalloid to those atoms.", "The values leave out spin–orbit coupling.", "The remaining notes are on the crystal's structure and ground state.", "A partly filled 5f shell has several states in r²SCAN, and a calculation can end in one that is up to 0.1 eV per atom above the lowest, with another gap and another ranking of the magnetic orders.", "The ground state's moments on uranium are the spins alone, without the orbital moments that spin–orbit coupling brings. The real moments on uranium, and their order, may be quite different, or they may vanish.", "r²SCAN puts the filled 5f levels of uranium too high and the empty ones too low, so the real gap may be much wider than r²SCAN's.", "r²SCAN+rVV10 can choose the wrong magnetic order, or give one to a crystal that really has none."], "structure": {"cell": {"a": 15.557, "b": 4.296, "c": 8.415, "beta": 108.69}, "sites": [["Cs", "4i", 0.1355, 0, 0.5682], ["Ag", "4i", 0.3185, 0, 0.0188], ["U", "2a", 0, 0, 0], ["Se", "4i", 0.1889, 0, 0.1788], ["Se", "4i", 0.4873, 0, 0.2239]], "relaxed_in": "r²SCAN+rVV10", "starting_structure": "a calculated one from the Alexandria database"}, "values": {"mean_charges_e": {"Cs": 0.78, "Ag": 0.23, "U": 1.97, "Se": -0.99}, "charges_of_unlike_sites_e": {"Se1": -0.91, "Se2": -1.08}, "mean_basin_volumes_Å3": {"Cs": 36.7, "Ag": 20.3, "U": 20.9, "Se": 32.8}}, "ground_state": {"method": "r²SCAN+rVV10", "program": "our DFT code", "energy_above_hull_meV_per_atom": 0, "magnetic_order": "antiferromagnetic"}, "run_times": {"this_property": ["Our DFT code, r²SCAN+rVV10 single point with Bader charges (18 atoms, 225 k-points, spin-polarised): 21 min on 16 vCPUs (Intel Xeon)."]}}